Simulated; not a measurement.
{"formula": "Sr3In9Ge2", "space_group": "Immm", "property": "electric field gradients and quadrupole couplings", "method": {"name": "r²SCAN", "program": "dft", "known_error": "In our tests on 74 crystals, 83 quadrupole couplings of various elements lay typically 10% from the measured ones, and within 25% four times in five, though small ones can be far off."}, "notes": ["The gradients are for atoms at rest. Vzz is the tensor's principal value of largest size. A coupling is the size of eQVzz/h, for the isotope's tabulated quadrupole moment Q (Stone, IAEA, INDC(NDS)-0833, 2021). A site's number counts its element's sites in the structure's order.", "Spin–orbit coupling is left out, which can move the gradients at and beside In. In our tests it moved some heavy elements' by next to nothing, and Bi's in Bi₂Se₃ by over half."], "caution": "Some of these results are doubtful; see the notes after them.", "structure": {"cell": {"a": 5.122, "b": 10.896, "c": 13.735}, "sites": [["Sr", "2a", 0, 0, 0], ["Sr", "4i", 0, 0, 0.3139], ["In", "2d", 0.5, 0, 0.5], ["In", "8l", 0, 0.2748, 0.1416], ["In", "8l", 0, 0.3681, 0.3461], ["Ge", "4h", 0, 0.1978, 0.5]], "relaxed_in": "r²SCAN", "starting_structure": "a calculated one from the Alexandria database"}, "values": {"sites": {"Sr1": {"Vzz_1e21_V_per_m2": -2.11, "asymmetry": 0.54, "isotope": "87Sr", "quadrupole_coupling_size_MHz": 15.6, "highest_NQR_line_MHz": 2.54}, "Sr2": {"Vzz_1e21_V_per_m2": 1.0, "asymmetry": 0.73, "isotope": "87Sr", "quadrupole_coupling_size_MHz": 7.34, "highest_NQR_line_MHz": 1.17}, "In1": {"Vzz_1e21_V_per_m2": -9.06, "asymmetry": 0.52, "Vzz_axis": "along c", "isotope": "115In", "quadrupole_coupling_size_MHz": 169, "highest_NQR_line_MHz": 27.6}, "In2": {"Vzz_1e21_V_per_m2": -8.41, "asymmetry": 0.11, "Vzz_axis": "at 56° to its shortest bond (to In)", "isotope": "115In", "quadrupole_coupling_size_MHz": 157, "highest_NQR_line_MHz": 26.1}, "In3": {"Vzz_1e21_V_per_m2": 1.52, "asymmetry": 0.67, "Vzz_axis": "towards a neighbouring Ge", "isotope": "115In", "quadrupole_coupling_size_MHz": 28.4, "highest_NQR_line_MHz": 4.56}, "Ge": {"Vzz_1e21_V_per_m2": 8.69, "asymmetry": 0.48, "isotope": "73Ge", "quadrupole_coupling_size_MHz": 41.2, "highest_NQR_line_MHz": 6.73}}}, "ground_state": {"method": "r²SCAN", "program": "dft", "energy_above_hull_meV_per_atom": 72, "magnetic_order": "none"}, "notes_on_the_results": {"notes": ["At In3, a coarser mesh of k-points changes the gradient by 12%.", "By Löwdin's projections, In1's p orbital along the axis of Vzz holds 0.72 electrons, and the two across it 0.57 each on average; In2's p orbital along the axis of Vzz holds 0.75 electrons, and the two across it 0.59 each on average; In3's p orbital along the axis of Vzz holds 0.65 electrons, and the two across it 0.72 each on average. These counts move charge from anions to cations, so they compare only between sites with like neighbours, and to about 0.03 electron. In our tests an imbalance of under 0.2 electron followed the gradient poorly.", "At Sr1, Sr2 and Ge, a coarser mesh of k-points may change the gradient by up to a quarter, or by 0.04 × 10²¹ V/m² where it is small."]}, "run_times": {"this_property": ["r²SCAN single point with electric field gradients, 2 runs (14 atoms): 15 s (288 k-points) and 25 s (640 k-points) on 16 vCPUs (AMD EPYC).", "r²SCAN single point (14 atoms, 288 k-points): 26 s on 16 vCPUs (AMD EPYC).", "Together these used 18 vCPU-minutes."]}}